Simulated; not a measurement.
{"formula": "Zr2Si", "space_group": "I4/mcm", "property": "Raman spectrum", "method": {"name": "harmonic modes at Γ, from force constants by perturbation theory in r²SCAN", "program": "The DFT code, with our own scripts for the modes and their symmetries", "known_error": "In our tests on 8 metals, half of 23 measured Raman lines were met within 2.1%, but three were 13 to 15% off."}, "notes": ["The lines' areas aren't calculated.", "The k-points can move a metal's low modes far: in our tests a denser mesh raised one by half in one metal, and made a large imaginary one real in another."], "caution": "Some of these results are doubtful; see the notes after them.", "structure": {"cell": {"a": 6.628, "c": 5.298}, "sites": [["Zr", "8h", 0.1576, 0.6576, 0], ["Si", "4a", 0, 0, 0.25]], "relaxed_in": "r²SCAN", "starting_structure": "a measured one from the Crystallography Open Database"}, "values": {"lines_allowed_by_symmetry": 5, "strongest_line_cm-1": null, "strongest_line_percent_of_area": null, "strongest_line_efficiency_1e-9_per_cm_per_sr": null, "total_efficiency_1e-9_per_cm_per_sr": null, "lines": [{"frequency_cm-1": 154, "symmetry": "Eg", "kinetic_energy_and_motion": "Zr 95%"}, {"frequency_cm-1": 179, "symmetry": "B2g", "kinetic_energy_and_motion": "Zr 100%"}, {"frequency_cm-1": 198, "symmetry": "A1g", "kinetic_energy_and_motion": "Zr 100%"}, {"frequency_cm-1": 203, "symmetry": "B1g", "kinetic_energy_and_motion": "Zr 100%"}, {"frequency_cm-1": 339, "symmetry": "Eg", "kinetic_energy_and_motion": "Si 95%; stretches Zr–Si"}], "optical_modes_by_where_symmetry_allows_them": {"Raman": "A1g + B1g + B2g + 2Eg", "infrared": "A2u + 2Eu", "neither Raman nor infrared": "2A2g + B1u"}}, "ground_state": {"method": "r²SCAN", "program": "dft", "energy_above_hull_meV_per_atom": 0, "magnetic_order": "none"}, "notes_on_the_results": {"notes": ["In r²SCAN the crystal has no gap, so any laser would be in resonance.", "A separate calculation of its harmonic spectrum, by frozen waves, found no imaginary mode at its own wavevectors."]}, "run_times": {"this_property": ["r²SCAN DFPT Γ-point phonons with their ground state (6 atoms, 768 k-points): 2.2 min on 16 vCPUs (Intel Xeon)."]}}